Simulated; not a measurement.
{"formula": "LaCuO3", "space_group": "R-3c", "property": "band gap", "method": {"name": "HSE06, without phonons or spin–orbit coupling", "program": "dft", "known_error": "In our tests on nine magnetic oxides of copper, HSE06's gap was always wider than the measured one, by 1.4 eV on average."}, "notes": ["HSE06 can hold up moments and open a false gap in a compound of more than divalent copper that is really a metal.", "Coordinates of k are in the reciprocal axes of the conventional cell.", "The remaining notes are on the crystal's structure and ground state.", "The measured crystal that matches it was made under high pressure, and may be only metastable at normal pressure.", "r²SCAN can choose the wrong magnetic order, or give one to a crystal that really has none."], "structure": {"cell": {"a": 5.495, "c": 13.177}, "sites": [["La", "6a", 0, 0, 0.25], ["Cu", "6b", 0, 0, 0], ["O", "18e", 0.4471, 0, 0.25]], "relaxed_in": "r²SCAN", "starting_structure": "a measured one from the Crystallography Open Database"}, "values": {"band_gap_eV": 1.74, "gap_type": "indirect", "valence_top_at": "zone-boundary point k = (0.5, 0, 0.5)", "conduction_bottom_at": "zone-boundary point k = (0, 0.5, 1)", "least_direct_gap_eV": 2.35, "least_direct_gap_at": "zone-boundary point k = (0.5, 0, 0.5)", "sizes_of_the_largest_moments_within_atomic_spheres_μB": {"Cu": 0.98}}, "ground_state": {"method": "r²SCAN", "program": "dft", "energy_above_hull_meV_per_atom": 0, "band_gap_eV": 0.45, "magnetic_order": "antiferromagnetic"}, "run_times": {"this_property": ["HSE06 single point with band energies (10 atoms, 4×4×4 k-mesh, bands at 1 k-point, spin-polarised): 39 s on 16 vCPUs (AMD EPYC)."]}}